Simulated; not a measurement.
{"material": "amorphous SiO₂/largely crystalline HfO₂ with an oxide layer of 75% Ti and 25% Eu", "family": "dipole layers between amorphous silica and largely crystalline hafnia", "design": {"dopant": "Eu", "codopant": "Ti", "share": 75}, "added_cations_1e14_per_cm2": {"Eu": 1.81, "Ti": 5.44}, "method": "Learned potentials made this structure. NEP89 quenched the two films, and PET-MAD relaxed them, and then, with every mass set to 25 u, melted the middle of the stack at 5000 K, held it at 3200 K for 4.5 ps, cooled it to 1400 K in 9 ps and then to 100 K, and relaxed it. r²SCAN in VASP at 420 eV (PAW, Γ point, dipole correction) then relaxed it for up to 12 steps, towards 0.12 eV/Å. Atoms tagged 0 stayed where the potentials put them, and those tagged 2 moved as one body. A threshold shift is the vacuum step of a blank, which is the same stack with a layer of HfO₂, less this stack's. The learned potential is poor for open 4f shells, so it melted Y in place of Eu, and only the DFT relaxation tells the two apart. There Eu is trivalent, with its 4f electrons held in the core, so their levels are left out of the gap. Our DFT code has no PAW file of Eu, Gd or Yb with 4f in the core, so VASP calculated these cells. The undoped ones are our DFT code's.", "check_against_measurements": "This method missed its check: for six elements, differences between mean shifts were 0.32 V off, where 0.25 was allowed and predicting no change gives 0.44. That supports a large change's direction, and not its size. The other quantities are unchecked. No measured shift was compared for Eu. Measured with Ti alone, in other stacks: about +0.25 V for 1 nm of its oxide (Maeng et al., Applied Physics Letters 96, 082905, 2010).", "limits": "There is no silicon channel, gate metal or fixed charge, and the layer was put at the interface by hand. The potentials have no explicit long-range electrostatics. PET-MAD's energies favour large dipoles more than r²SCAN's do, so it probably exaggerates differences between layers. The slab's free faces can set its gap. The melt's height is fixed by an assumed volume for each oxide, which the added thickness mostly repeats.", "note": "This is one small glass. Its step scatters from glass to glass by 0.6 to 1.2 V, depending on the layer, so only the mean of many is a prediction. A state's shares are of its weight inside VASP's PAW spheres, and another division would give other shares.", "zero_of_the_shifts": "The blank only adds HfO₂ to HfO₂, which should shift nothing, yet its vacuum step lies 0.26 ± 0.05 V from that of the stack with no layer, for an unknown cause. So the zero of these shifts is unsure by about that much, and those from the blank were mostly more negative than the measured ones. This layer's mean shift is negative from the blank and positive from the stack with no layer, so the calculation doesn't show which way it moves a threshold.", "threshold_shift_of_all_cells_V": {"mean": -0.197, "standard_error": 0.057, "cells": 125, "mean_from_the_stack_with_no_layer": 0.061}, "r2SCAN": {"vacuum_step_hafnia_less_silica_eV": -1.893, "slab_gap_eV": 2.668, "highest_filled_state_shares": {"Si": 0.0, "O": 0.94, "Hf": 0.06, "Eu": 0.0, "Ti": 0.0}, "lowest_empty_state_shares": {"Si": 0.0, "O": 0.09, "Hf": 0.04, "Eu": 0.0, "Ti": 0.87}, "threshold_shift_V": 0.199, "largest_force_left_eV_per_angstrom": 0.078, "dopants": {"Eu": {"effective_coordination_number": 5.86, "oxygen_bond_angstrom": 2.329, "share_of_its_oxygens_on_Si": 0.58, "share_of_its_oxygens_on_Hf": 0.5}, "Ti": {"effective_coordination_number": 4.78, "oxygen_bond_angstrom": 1.906, "share_of_its_oxygens_on_Si": 0.5, "share_of_its_oxygens_on_Hf": 0.46}}, "Si_O_Si_bridges": 40, "oxygens_on_one_Si": 17, "O_O_bonds": 0}, "structure_from_the_learned_potentials": {"cell_angstrom": [10.5, 10.5, 29.0], "elements": "Si O O O O O Si O O O O O Si Si O Si O O O Si O O O Si O Si Si Si O O Si Si O Si Si Si O O O Si Si O Si O O Si O O O O O Si O Si O O O O Si O Si O Si O O O O O O O O O O O O O O O Hf Hf O O O O O Hf Hf Hf Hf O O O O O O O Hf O Hf Hf O Hf O Hf Hf O O O O O Hf O O O O O O Hf O O O Hf O O Hf Hf O Hf O O Hf O Hf Hf O Hf O O O O O O Hf Hf O Eu Ti O O O O O Ti O O Ti Eu Ti O O O Ti O O O Ti O", "tags": "11011111001111111000010010000111011000100000100000101010101000101110011111122212122121211121221121222221222111211212211212111112221221221112221111111111111111111111111", "positions_angstrom": [[1.787, 8.197, 14.874], [1.758, 10.461, 10.87], [5.498, 1.942, 7.739], [3.889, 8.44, 12.01], [10.249, 2.867, 12.588], [3.389, 8.59, 9.437], [2.642, 7.152, 9.244], [1.395, 8.544, 16.447], [8.62, 5.064, 6.64], [3.021, 6.167, 7.946], [2.474, 2.268, 12.048], [9.343, 6.588, 15.539], [6.873, 7.08, 10.256], [9.298, 2.868, 13.885], [5.562, 6.479, 11.052], [2.888, 5.496, 14.269], [7.773, 7.731, 11.44], [2.45, 4.68, 5.737], [6.457, 4.384, 7.968], [3.416, 8.642, 6.201], [3.221, 0.674, 7.379], [7.787, 6.05, 9.364], [1.993, 8.897, 6.996], [6.089, 3.212, 6.917], [9.421, 5.346, 20.142], [8.752, 9.887, 7.262], [2.376, 6.126, 6.431], [6.188, 8.374, 7.751], [5.011, 3.895, 5.914], [3.962, 1.18, 9.751], [4.092, 6.818, 11.672], [3.622, 1.827, 13.099], [9.232, 0.253, 5.962], [9.92, 9.799, 13.703], [7.377, 8.002, 12.976], [0.744, 7.982, 7.523], [3.233, 3.182, 7.732], [9.786, 8.64, 7.434], [1.06, 7.513, 9.046], [7.53, 5.58, 7.756], [8.826, 3.444, 6.541], [0.48, 1.343, 7.58], [0.002, 1.269, 6.02], [3.533, 9.895, 5.17], [8.429, 9.16, 13.506], [3.462, 3.5, 6.133], [7.404, 2.807, 6.069], [4.726, 8.61, 7.134], [8.807, 0.345, 8.581], [3.287, 2.171, 5.226], [3.121, 8.878, 14.352], [3.953, 1.818, 8.281], [1.792, 6.608, 14.657], [2.821, 0.724, 5.773], [2.961, 6.344, 10.615], [9.991, 2.781, 5.613], [8.402, 1.648, 16.777], [9.069, 2.975, 8.083], [4.435, 9.378, 13.416], [6.768, 6.92, 7.333], [9.789, 1.638, 8.64], [0.836, 6.633, 6.593], [8.17, 5.685, 14.91], [7.237, 9.408, 7.088], [4.138, 0.291, 12.491], [10.434, 1.916, 10.069], [7.442, 6.625, 13.795], [3.229, 7.18, 5.52], [1.272, 0.677, 5.259], [10.442, 0.282, 12.629], [4.761, 2.819, 13.638], [6.296, 8.336, 9.369], [6.13, 2.021, 20.022], [4.772, 5.241, 18.012], [8.872, 1.622, 20.099], [10.108, 5.388, 23.781], [2.051, 5.394, 23.82], [7.619, 3.646, 22.012], [10.379, 4.227, 18.736], [0.903, 0.138, 23.401], [8.526, 4.102, 18.09], [10.146, 3.637, 21.823], [2.052, 8.887, 23.82], [3.403, 7.356, 18.117], [4.853, 5.4, 23.762], [5.166, 0.219, 19.717], [3.484, 8.892, 22.285], [7.582, 2.117, 18.599], [9.651, 8.348, 16.325], [3.69, 9.006, 20.053], [4.854, 1.899, 23.763], [0.975, 8.652, 19.635], [10.145, 7.14, 21.824], [4.894, 7.144, 21.803], [2.681, 3.84, 18.908], [0.232, 2.212, 18.477], [8.736, 5.395, 22.308], [6.118, 3.407, 17.945], [8.736, 1.895, 22.307], [0.904, 7.14, 23.402], [7.622, 7.147, 22.012], [6.144, 0.148, 23.395], [4.853, 8.897, 23.759], [2.808, 5.418, 17.61], [0.905, 3.639, 23.402], [2.365, 0.14, 22.002], [4.893, 3.643, 21.807], [9.822, 10.112, 17.816], [6.107, 8.84, 19.901], [10.389, 2.462, 15.137], [6.146, 3.646, 23.395], [3.732, 5.34, 15.655], [2.822, 1.382, 14.49], [7.293, 5.397, 23.825], [3.706, 1.841, 19.996], [2.368, 3.643, 22.005], [10.109, 8.896, 23.779], [10.283, 0.146, 19.74], [6.396, 5.235, 19.862], [2.055, 1.889, 23.82], [1.527, 1.127, 16.587], [6.146, 7.147, 23.392], [3.779, 5.522, 20.274], [1.707, 0.371, 19.323], [4.955, 7.058, 19.592], [4.803, 3.756, 19.679], [5.01, 10.242, 14.796], [3.485, 1.892, 22.288], [7.296, 1.899, 23.83], [7.618, 0.149, 22.013], [2.373, 1.958, 18.321], [7.293, 8.898, 23.826], [3.484, 5.394, 22.287], [10.201, 7.159, 19.746], [2.365, 7.142, 22.0], [8.736, 8.898, 22.306], [8.929, 8.964, 20.133], [8.754, 4.367, 14.193], [3.457, 2.709, 16.565], [4.892, 0.145, 21.806], [10.113, 1.889, 23.776], [10.144, 0.136, 21.821], [7.556, 8.815, 18.494], [2.457, 9.104, 18.43], [5.687, 1.628, 16.145], [5.352, 3.747, 15.6], [3.366, 10.076, 10.578], [5.953, 8.69, 13.258], [0.413, 8.564, 14.061], [8.105, 1.807, 13.934], [9.165, 7.476, 18.061], [2.122, 4.08, 14.1], [10.139, 1.115, 16.637], [7.03, 5.213, 15.993], [7.762, 8.987, 16.415], [1.723, 2.915, 15.446], [7.212, 0.332, 15.202], [6.873, 5.212, 18.079], [3.839, 5.978, 13.051], [0.964, 5.97, 18.598], [1.239, 4.121, 16.804], [0.77, 1.63, 11.638], [9.726, 10.331, 15.257], [6.503, 7.104, 18.144], [6.777, 0.214, 18.363], [4.086, 0.884, 15.963], [3.834, 0.169, 17.784]]}, "structure_after_r2SCAN": {"cell_angstrom": [10.5, 10.5, 29.0], "elements": "Si O O O O O Si O O O O O Si Si O Si O O O Si O O O Si O Si Si Si O O Si Si O Si Si Si O O O Si Si O Si O O Si O O O O O Si O Si O O O O Si O Si O Si O O O O O O O O O O O O O O O Hf Hf O O O O O Hf Hf Hf Hf O O O O O O O Hf O Hf Hf O Hf O Hf Hf O O O O O Hf O O O O O O Hf O O O Hf O O Hf Hf O Hf O O Hf O Hf Hf O Hf O O O O O O Hf Hf O Eu Ti O O O O O Ti O O Ti Eu Ti O O O Ti O O O Ti O", "tags": "11011111001111111000010010000111011000100000100000101010101000101110011111122212122121211121221121222221222111211212211212111112221221221112221111111111111111111111111", "positions_angstrom": [[2.012, 8.097, 14.883], [1.832, 10.366, 10.882], [5.498, 1.942, 7.739], [4.086, 8.366, 11.984], [10.454, 2.821, 12.587], [3.435, 8.551, 9.436], [2.653, 7.13, 9.254], [1.63, 8.491, 16.447], [8.62, 5.064, 6.64], [3.021, 6.167, 7.946], [2.624, 2.168, 12.031], [9.586, 6.595, 15.497], [6.937, 7.053, 10.233], [9.525, 2.83, 13.895], [5.649, 6.386, 11.013], [3.074, 5.415, 14.288], [7.865, 7.679, 11.409], [2.45, 4.68, 5.737], [6.457, 4.384, 7.968], [3.416, 8.642, 6.201], [3.221, 0.674, 7.379], [7.853, 6.035, 9.338], [1.993, 8.897, 6.996], [6.089, 3.212, 6.917], [9.64, 5.314, 20.159], [8.752, 9.887, 7.262], [2.376, 6.126, 6.431], [6.188, 8.374, 7.751], [5.011, 3.895, 5.914], [3.988, 1.156, 9.746], [4.192, 6.742, 11.645], [3.778, 1.73, 13.072], [9.232, 0.253, 5.962], [10.148, 9.689, 13.684], [7.565, 7.919, 12.965], [0.744, 7.982, 7.523], [3.233, 3.182, 7.732], [9.786, 8.64, 7.434], [1.076, 7.513, 9.052], [7.53, 5.58, 7.756], [8.826, 3.444, 6.541], [0.48, 1.343, 7.58], [0.002, 1.269, 6.02], [3.533, 9.895, 5.17], [8.665, 9.023, 13.508], [3.462, 3.5, 6.133], [7.404, 2.807, 6.069], [4.726, 8.61, 7.134], [8.807, 0.345, 8.581], [3.287, 2.171, 5.226], [3.372, 8.695, 14.343], [3.953, 1.818, 8.281], [1.97, 6.498, 14.743], [2.821, 0.724, 5.773], [3.005, 6.319, 10.622], [9.991, 2.781, 5.613], [8.637, 1.585, 16.8], [9.069, 2.975, 8.083], [4.621, 9.284, 13.388], [6.768, 6.92, 7.333], [9.789, 1.638, 8.64], [0.836, 6.633, 6.593], [8.429, 5.655, 14.899], [7.237, 9.408, 7.088], [4.277, 0.193, 12.476], [10.475, 1.87, 10.066], [7.635, 6.536, 13.779], [3.229, 7.18, 5.52], [1.272, 0.677, 5.259], [10.55, 0.241, 12.627], [4.953, 2.702, 13.574], [6.33, 8.319, 9.375], [6.39, 1.956, 20.021], [5.042, 5.176, 17.979], [9.144, 1.571, 20.089], [10.41, 5.341, 23.757], [2.353, 5.347, 23.796], [7.921, 3.599, 21.988], [10.619, 4.134, 18.832], [1.205, 0.092, 23.377], [8.793, 4.007, 18.137], [10.448, 3.591, 21.8], [2.354, 8.84, 23.797], [3.648, 7.273, 18.141], [5.155, 5.353, 23.738], [5.436, 0.157, 19.714], [3.786, 8.846, 22.262], [7.832, 2.048, 18.617], [9.903, 8.299, 16.36], [3.961, 8.948, 20.053], [5.156, 1.852, 23.74], [1.24, 8.584, 19.601], [10.447, 7.093, 21.8], [5.196, 7.098, 21.78], [3.022, 3.764, 18.903], [0.528, 2.148, 18.55], [9.038, 5.349, 22.284], [6.379, 3.332, 17.949], [9.038, 1.849, 22.284], [1.206, 7.094, 23.379], [7.923, 7.101, 21.989], [6.446, 0.101, 23.372], [5.155, 8.85, 23.736], [3.075, 5.343, 17.632], [1.207, 3.592, 23.379], [2.667, 0.093, 21.979], [5.195, 3.596, 21.784], [10.071, 10.052, 17.827], [6.366, 8.783, 19.902], [10.608, 2.378, 15.139], [6.448, 3.6, 23.372], [3.952, 5.249, 15.653], [3.004, 1.303, 14.489], [7.595, 5.351, 23.801], [3.977, 1.77, 19.992], [2.67, 3.596, 21.982], [10.41, 8.849, 23.756], [10.563, 0.093, 19.726], [6.641, 5.172, 19.861], [2.357, 1.842, 23.796], [1.758, 1.071, 16.617], [6.448, 7.1, 23.369], [4.059, 5.473, 20.256], [1.98, 0.289, 19.312], [5.228, 6.999, 19.585], [5.079, 3.694, 19.663], [5.161, 10.178, 14.765], [3.787, 1.845, 22.265], [7.598, 1.852, 23.806], [7.92, 0.102, 21.99], [2.627, 1.897, 18.333], [7.595, 8.852, 23.802], [3.786, 5.348, 22.264], [10.487, 7.094, 19.74], [2.667, 7.096, 21.977], [9.038, 8.851, 22.283], [9.208, 8.912, 20.134], [9.054, 4.352, 14.2], [3.69, 2.63, 16.559], [5.194, 0.099, 21.783], [10.415, 1.843, 23.753], [10.446, 0.089, 21.797], [7.823, 8.754, 18.521], [2.742, 9.034, 18.446], [5.905, 1.53, 16.154], [5.625, 3.662, 15.527], [3.468, 10.03, 10.568], [6.162, 8.64, 13.279], [0.699, 8.506, 14.007], [8.276, 1.835, 13.975], [9.442, 7.422, 18.074], [2.332, 3.99, 14.104], [10.358, 1.041, 16.618], [7.325, 5.164, 16.007], [8.019, 8.921, 16.466], [1.946, 2.838, 15.466], [7.413, 0.21, 15.152], [7.124, 5.145, 18.067], [3.97, 5.911, 13.037], [1.226, 5.852, 18.66], [1.492, 4.021, 16.861], [0.901, 1.556, 11.597], [9.954, 10.236, 15.241], [6.768, 7.046, 18.164], [7.043, 0.149, 18.386], [4.279, 0.811, 15.964], [4.081, 0.093, 17.789]]}, "run_times": ["melt and quench of 2 cells with the learned potential PET-MAD, 64 runs (167 atoms): 2,162 to 5,588 s each on 4 vCPUs (AMD EPYC, Intel Xeon).", "r²SCAN relaxation in VASP, 128 runs (167 atoms): 905 to 18,581 s each on 16 vCPUs (AMD EPYC, Intel Xeon).", "HSE06 single point in VASP, 4 runs (167 atoms): 1,545 to 2,309 s each on 16 vCPUs (AMD EPYC)."]}